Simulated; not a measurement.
{"formula": "BiSbTe3", "space_group": "P2/m", "property": "a dopant's or impurity's charge states, levels and formation energy", "of": {"defect": "interstitial Ar"}, "series": ["Guests between the atoms in BiSbTe3 (P2/m)", "Ar between the atoms in different crystals"], "results": {"r²SCAN+rVV10": {"method": {"name": "r²SCAN+rVV10 supercell at one k-point, searched from several starting structures in PBEsol, corrected for its size, and set against HSE06's band edges, with the energies of the states that are stable or nearly so from a larger supercell of 100 atoms at four k-points", "program": "VASP 6.6.1 for the supercells and the alignment of the band edges, and our DFT code for the host's permittivities, gap in HSE06 and competing phases, with our own scripts for the search, the relaxations and the size correction", "known_error": "As it's run here, against 10 measured levels of interstitials (all in Si or Ge), this method was 0.08 eV off on average, or 7% of the gap (18% at worst), where guessing mid-gap is 27% off. Any that it didn't find in the gap (2) count as at its edge. That passed our mark. For impurities of all sorts it missed our pass mark in Ge, since it lacked over a fifth of the levels and it often mistook the change from one guest to another: 29 levels were 24% of the gap off on average, and mostly too high. The tests of the method as it's run here weren't blind: the calculation, and our rules for which values count, were refined after results on those cases had been seen, though nothing was fitted to them. Formation energies were checked only for 8 interstitial 3d metals in Si, and were 0.43 eV (16%) from measured ones on average, and mostly too low.", "formation_energies": "They are VASP's, all lowered by 0.05 eV, which is our DFT code's difference from it on single points at a charge of 0, each with its own elements. That is because VASP's PAW files here are lighter."}, "values": {"host_band_gap_in_HSE06_eV": 0.6, "stable_charges": [0], "transition_levels": [], "formation_energy_with_fermi_level_at_valence_band_top_eV": {"+2": 2.72, "0": 1.85}, "formation_energy_with_fermi_level_in_mid_gap_eV": 1.85, "growth_for_these_energies": {"favours_the_defect": "most", "chemical_potentials_from_elements_at_0_K_eV": {"Ar": 0.0}, "in_equilibrium_with": ["elemental Ar"]}}, "bader_charges": {"method": "Bader's partition of r²SCAN+rVV10's density in our DFT code, on VASP's structures and spins, in units of e. They are usually much smaller than formal charges.", "by_the_cell's_charge": {"0": {"guest": -0.11, "nearest_neighbours": [{"element": "Bi", "count": 2, "mean_charge": 0.79, "in_the_perfect_crystal": 0.77}, {"element": "Te", "count": 6, "mean_charge": -0.4, "in_the_perfect_crystal": -0.4}]}}}, "second_code": {"method": "Our DFT code repeated the stable states in r²SCAN+rVV10 as single points on VASP's structures and spins, with its own PAW files and its own energies of the elements. It then searched each for a lower electronic state, with the spin free and the atoms held. The structures, the band edges, any change in a larger supercell and any hydrogen-like estimate are taken from the first calculation, so those aren't checked.", "formation_energy_from_the_elements_in_mid_gap": {"VASP_eV": 1.9, "dft_eV": 1.85, "difference_as_percent": -2.5}, "search_by_charge": {"0": "It found no state more than 0.05 eV lower."}}}, "HSE06": {"method": {"name": "HSE06 supercell at one k-point, with the atoms relaxed from where r²SCAN+rVV10 left them after a search in PBEsol, and corrected for its size, with r²SCAN+rVV10's changes of energy in a larger supercell of 100 atoms at four k-points", "program": "Our DFT code, after the semilocal runs in VASP 6.6.1, with our own scripts for the search, the relaxations and the size correction", "known_error": "As it's run here, against 9 measured levels of interstitials (all in Si or Ge), this method was 0.13 eV off on average, or 12% of the gap (28% at worst), where guessing mid-gap is 26% off. Any that it didn't find in the gap (2) count as at its edge. That missed our pass mark, since it lacked over a fifth of the levels. It gave no value for 1 more. For impurities of all sorts it missed our pass mark in Ge, since it lacked over a fifth of the levels and it often mistook the change from one guest to another: 30 levels were 24% of the gap off on average, and mostly too high. The tests of the method as it's run here weren't blind: the calculation, and our rules for which values count, were refined after results on those cases had been seen, though nothing was fitted to them."}, "values": {"host_band_gap_eV": 0.63, "stable_charges": [0], "transition_levels": []}}, "DD-RSH-CAM": {"method": {"name": "DD-RSH-CAM supercell at one k-point, with the atoms relaxed from where r²SCAN+rVV10 left them after a search in PBEsol, and corrected for its size, with r²SCAN+rVV10's changes of energy in a larger supercell of 100 atoms at four k-points", "program": "Our DFT code, after the semilocal runs in VASP 6.6.1, with our own scripts for the search, the relaxations and the size correction", "known_error": "As it's run here, against 9 measured levels of interstitials (all in Si or Ge), this method was 0.23 eV off on average, or 20% of the gap (54% at worst), and mostly too high, where guessing mid-gap is 26% off. Any that it didn't find in the gap (2) count as at its edge. That missed our pass mark, since it lacked over a fifth of the levels. It gave no value for 1 more. For impurities of all sorts it missed our pass mark in Ge, since it lacked over a fifth of the levels and it often mistook the change from one guest to another: 30 levels were 23% of the gap off on average, and mostly too high. The tests of the method as it's run here weren't blind: the calculation, and our rules for which values count, were refined after results on those cases had been seen, though nothing was fitted to them."}, "values": {"host_band_gap_eV": 0.47, "stable_charges": [0], "transition_levels": []}}}, "agreement": "The functionals r²SCAN+rVV10, HSE06 and DD-RSH-CAM agree that this defect stays neutral, with no donor or acceptor level. These results aren't independent: the hybrids start from r²SCAN+rVV10's structures and spins, or from each other's, and try no other charge, and r²SCAN+rVV10 takes HSE06's band edges.", "formation_energy_from_the_elements_in_mid_gap": {"about": "The guest comes from its element at 0 K, and any atom that it replaces returns to its own, so no compound limits their chemical potentials. The Fermi level is in the middle of HSE06's gap, and each method has its own lowest charge there. The elements have r²SCAN's structures and magnetic orders in each method, but for weak moments and moves worth under 0.05 eV, and any change that r²SCAN found in a larger supercell is added in each. Unless it's noted otherwise, the r²SCAN and rev-vdW-DF2 values are VASP's, shifted by our DFT code's difference from it on single points in r²SCAN. The HSE06 value comes from the same code and supercells as its levels, with no dispersion forces. The rev-vdW-DF2 value comes from single points in VASP on r²SCAN's structures and spins, at each charge within 0.5 eV of the lowest in r²SCAN. HSE06's and rev-vdW-DF2's formation energies haven't been checked against measurements.", "r²SCAN+rVV10": {"program": "VASP, shifted towards our DFT code", "charge": 0, "energy_eV": 1.85}, "HSE06": {"program": "our DFT code", "charge": 0, "energy_eV": 2.07, "by_charge_with_fermi_level_at_valence_band_top_eV": {"0": 2.07}}, "rev-vdW-DF2": {"program": "VASP, shifted towards our DFT code", "charge": 0, "energy_eV": 1.93}, "agreement": {"on_the_sign": "they agree", "spread_eV": 0.22, "spread_as_percent_of_the_mean_size": 11}}, "explaining_quantities": {"about": "These are for the first supercell, and the charges that came out stable, except those whose energy is only an estimate. Each functional relaxes from the last one's structure, and stops once it's predicted to gain under 8 meV more (16 in r²SCAN, after its first step), so distances may be a few hundredths of an Å off its own minimum, or still the last one's. One k-point can split bonds that should be equal, by as much as 6% for a soft centre in a narrow gap, and so a splitting of that size doesn't show a real distortion. A guest's move off its site may be false too. Orbitals are Kohn–Sham ones at the supercell's one k-point, which misses the band edges, and count from that functional's own valence-band top with no correction for the cell's charge, so they aren't transition levels. The nearest atoms needn't all be bonded.", "host_band_edges_on_r²SCAN+rVV10's_structure_with_the_mean_potentials_aligned": {"r²SCAN+rVV10": {"valence_band_top_eV": 0.0, "conduction_band_bottom_eV": 0.44}, "HSE06": {"valence_band_top_eV": -0.16, "conduction_band_bottom_eV": 0.44}}, "host_static_permittivity_in_r²SCAN_principal_values": [27.1, 157.0, 159.9], "r²SCAN+rVV10": {"moments_and_shares": "within VASP's atomic spheres", "by_charge": {"0": {"nearest_atoms_Å": {"Te": [3.16, 3.16, 3.17, 3.17, 3.22, 3.22], "Bi": [3.28, 3.28]}, "largest_move_of_a_host_atom_Å": 0.27, "the_cell's_moment_μB": 0, "highest_filled_orbital": {"eV": -0.23, "percent_on_the_guest": 0}, "lowest_empty_orbital": {"eV": 0.64, "percent_on_the_guest": 0}}}}, "HSE06": {"moments_and_shares": "Hirshfeld's and Voronoi's, in our DFT code", "by_charge": {"0": {"nearest_atoms_Å": {"Te": [3.18, 3.19, 3.19, 3.19, 3.24, 3.24], "Bi": [3.31, 3.32]}, "largest_move_of_a_host_atom_Å": 0.26, "the_cell's_moment_μB": 0, "highest_filled_orbital": {"eV": -0.22, "percent_on_the_guest": 0}, "lowest_empty_orbital": {"eV": 0.9, "percent_on_the_guest": 1}}}}, "DD-RSH-CAM": {"moments_and_shares": "Hirshfeld's and Voronoi's, in our DFT code", "by_charge": {"0": {"nearest_atoms_Å": {"Te": [3.18, 3.18, 3.19, 3.19, 3.23, 3.24], "Bi": [3.29, 3.3]}, "largest_move_of_a_host_atom_Å": 0.28, "the_cell's_moment_μB": 0, "highest_filled_orbital": {"eV": -0.25, "percent_on_the_guest": 0}, "lowest_empty_orbital": {"eV": 0.71, "percent_on_the_guest": 1}}}}}, "structure": {"host": {"relaxed_in": "r²SCAN+rVV10", "relaxed_by": "our DFT code", "cell": {"a": 7.526, "b": 4.339, "c": 10.692, "beta": 103.61}, "sites": [["Bi", "2m", 0.3967, 0, 0.1951], ["Sb", "2n", 0.1013, 0.5, 0.8084], ["Te", "1a", 0, 0, 0], ["Te", "1e", 0.5, 0.5, 0], ["Te", "2m", 0.2064, 0, 0.646], ["Te", "2n", 0.2771, 0.5, 0.3604]], "starting_structure": "an ordered model of a disordered alloy, made by putting other elements into a structure from the Materials Project or the Crystallography Open Database and relaxing it with the learned potential PET-OMat"}, "defect_in_r²SCAN+rVV10": {"supercell_vectors_Å": [[-7.526, 8.678, 0.004], [5.016, 4.339, 10.388], [2.51, 8.678, -10.393]], "the_16_nearest_atoms_from_the_guest_by_charge_Å": {"0": [["Te", 1.43, 2.32, 1.59], ["Te", -1.45, -2.32, -1.58], ["Te", 1.39, -2.35, 1.61], ["Te", -1.4, 2.35, -1.6], ["Te", 2.76, -0.02, -1.64], ["Te", -2.77, 0.01, 1.64], ["Bi", -0.04, -0.01, -3.28], ["Bi", 0.02, 0.01, 3.28], ["Te", 4.89, 0.02, 1.52], ["Te", -4.9, -0.02, -1.51], ["Te", 2.58, 4.3, -1.52], ["Te", 2.57, -4.32, -1.5], ["Te", -2.59, -4.31, 1.53], ["Te", -2.59, 4.32, 1.51], ["Bi", -0.01, -4.38, -3.19], ["Bi", -0.01, 4.39, 3.19]]}}}, "notes": {"on all the methods": ["Charges from +2 to −2 were calculated, in a supercell of 50 atoms whose images lie 11.5 Å apart. There, at one mean-value k-point, away from Γ, VASP relaxed 55 defect structures with PBEsol, and then, with r²SCAN+rVV10, the best at each charge that the defect held. A relaxation stops, often at its first step in the second functional, once it is predicted to gain under 4 meV more in the first or 8 meV in the second (16 after its first step), and that gain is counted. One that runs out of steps may have up to 50 meV left. The size correction (after Kumagai and Oba) uses a static permittivity of 27 to 160 by axis. Across a direct gap of only 0.47 eV that permittivity may be too large, and so the correction too small. It may also be unconverged. Of the structures in PBEsol, 24 began from random places, at a charge of 0. An earlier best structure at each such charge was also relaxed further in PBEsol, towards a tolerance of 0.2 meV. Where PBEsol left other forms near the best there, the lowest few were relaxed in r²SCAN+rVV10 too. Last, two in PBEsol began from the best structure of a nearby charge. That stage found no clearly lower state that is counted.", "Only its likeliest places and some random ones were calculated, so a lower one may have been missed.", "A guest that takes a host atom's site, and leaves that atom between the others, can count as this defect too, but the search often misses such forms. The values aren't compared with those of the two as separate defects, which may cost less.", "Only the nearest neighbours are listed, so longer bonds may be left out.", "Every value leaves out spin–orbit coupling, which in r²SCAN+rVV10 narrows the host's gap by 0.35 eV (78%).", "The host was relaxed with its symmetry kept. On a coarser k-mesh that both codes took, VASP's gap with the supercell's PAW files differs from our DFT code's in HSE06 by −0.069 eV (−11.4%), and in DD-RSH-CAM by −0.055 eV (−11.9%). The conduction-band bottom is set by our DFT code's gap, so depths below it from VASP's cells would change by as much against VASP's own.", "DD-RSH-CAM's share of exact exchange comes from the electronic permittivity in r²SCAN, and wasn't made self-consistent. Fitted to the screening in the random-phase approximation on r²SCAN's bands, its inverse range is 1.17 Å⁻¹.", "Spin–orbit coupling closes the host's gap in r²SCAN, or nearly does, and may invert its bands, so that gap's change may understate how far the edges move.", "The search can still miss a lower structure. In 91 settled defects of a random sample, twelve further random starting structures at each charge that they held lowered the least energy at some Fermi level by over 0.1 eV in 11, in r²SCAN's first supercell. The median of those falls was 0.4 eV (17% of the gap), and the largest 1.9 eV. Counting unstable charges too, 27 of 424 states fell by over 0.1 eV. This record's search had one more round than was tested there, and how often that still misses a structure wasn't measured.", "To scale any error here, 0.1 eV is 17% of this crystal's gap in HSE06. The tests and other runs of ours that the methods' notes cite mostly used earlier builds of the programs."], "on r²SCAN+rVV10": ["Aligned by the mean electrostatic potential, HSE06's valence-band top lies 0.16 eV below r²SCAN+rVV10's, and its conduction-band bottom 0.01 eV above r²SCAN+rVV10's, whose gap is 0.44 eV with the supercell's settings. Unless it is said below, a deep level stays put while those edges move, so its depth changes by that edge's shift.", "With r²SCAN+rVV10, VASP also relaxed the states that are stable or nearly so in a larger supercell, of 100 atoms whose images lie 15.1 Å apart, and corrected them likewise. That changed their energies by −0.04 eV at 0. In that cell they and the perfect crystal were last relaxed with four k-points in place of one, which by itself changed their energies by up to 0.02 eV. The results include those changes, while the structures are the first cell's. Any other charge takes the change of the nearest one that was repeated. Counting from the valence-band top, the first cell alone gave no level in the gap.", "The defect is neutral at every Fermi level, with no level in the gap. No positive state was found to be stable in the gap (though the crossing (+2/0) lies only 0.43 eV inside the valence band).", "At a charge of 0, it has 6 Te at 3.16 to 3.22 Å and 2 Bi at 3.28 Å.", "The supercell's shape and volume were held, and the strain around this Ar reaches its images, so the formation energies may be too high or too low.", "The chemical potentials rest on energies at 0 K in r²SCAN+rVV10, by our DFT code, of the elements, the host and any competing phases, each relaxed within its symmetry and searched for lower magnetic states in small cells. Those phases were picked from lists of known and predicted crystals by earlier calculations and learned potentials' estimates, so one may have been missed. Unmeasured cells that seem to be only the host with a little of the guest weren't counted."], "on HSE06": ["Our DFT code then relaxed the perfect cell and two of the defect's structures in HSE06, on the same lattice but without dispersion forces. The perfect cell's atoms moved by up to 0.05 Å, which gained 0.05 eV, and the defect's structures were given the same moves beforehand. The valence-band top and the gap of 0.63 eV are HSE06's by our DFT code for the crystal's own cell, whose atoms were relaxed likewise, but on a k-mesh and with its symmetry kept. That widened the gap by 0.03 eV.", "At each structure's end our DFT code searched for a lower electronic state, with the net spin free. The atoms were held in that search, so it can miss a state that is lower only once they have moved. For the states that count it found none more than 0.03 eV lower.", "With r²SCAN+rVV10, VASP also relaxed the states that are stable or nearly so in a larger supercell, of 100 atoms whose images lie 15.1 Å apart, and corrected them likewise. That changed their energies by −0.04 eV at 0. In that cell they and the perfect crystal were last relaxed with four k-points in place of one, which by itself changed their energies by up to 0.02 eV. HSE06 wasn't run in that cell, and its energies at those charges are given the same changes. Any other charge takes the change of the nearest one that was repeated.", "The defect is neutral at every Fermi level, with no level found in the gap. No positive state was found to be stable in the gap (though the crossing (+2/0) lies only 0.32 eV inside the valence band). No negative state was found to be stable in the gap.", "Counting from the valence-band top, the study from r²SCAN+rVV10's energies, in HSE06's gap of 0.60 eV on r²SCAN's structure, has no level in the gap.", "At a charge of 0, it has 6 Te at 3.18 to 3.24 Å and 2 Bi at 3.31 Å.", "At a charge of +2 it can rearrange, but the best such structure that was found misses being stable by 0.64 eV where it comes nearest: it has 3 Te at 2.91 to 3.37 Å, 2 Sb at 2.92 to 3.13 Å and 1 Bi at 3.25 Å, and one Te atom has moved 1.4 Å away from it, and two Te have formed a bond of 2.67 Å.", "The defect's own relaxation in HSE06 gained 0.07 eV at +2 and 0.02 eV at 0."], "on DD-RSH-CAM": ["Our DFT code then relaxed the perfect cell and two of the defect's structures in DD-RSH-CAM, on the same lattice but without dispersion forces. The perfect cell's atoms moved by up to 0.02 Å, which gained 0.00 eV, and the defect's structures were given the same moves beforehand. The valence-band top and the gap of 0.47 eV are DD-RSH-CAM's by our DFT code for the crystal's own cell, whose atoms were relaxed likewise, but on a k-mesh and with its symmetry kept. That widened the gap by 0.01 eV. DD-RSH-CAM's share of exact exchange falls from 100% at short range to 3% at long range, which is the inverse of the crystal's electronic permittivity, and is half way between at 0.4 Å.", "At each structure's end our DFT code searched for a lower electronic state, with the net spin free. The atoms were held in that search, so it can miss a state that is lower only once they have moved. For the states that count it found none more than 0.03 eV lower.", "With r²SCAN+rVV10, VASP also relaxed the states that are stable or nearly so in a larger supercell, of 100 atoms whose images lie 15.1 Å apart, and corrected them likewise. That changed their energies by −0.04 eV at 0. In that cell they and the perfect crystal were last relaxed with four k-points in place of one, which by itself changed their energies by up to 0.02 eV. DD-RSH-CAM wasn't run in that cell, and its energies at those charges are given the same changes. Any other charge takes the change of the nearest one that was repeated.", "The defect is neutral at every Fermi level, with no level found in the gap. No positive state was found to be stable in the gap (though the crossing (+2/0) lies only 0.46 eV inside the valence band). No negative state was found to be stable in the gap.", "Counting from the valence-band top, the study from r²SCAN+rVV10's energies, in HSE06's gap of 0.6 eV, has no level in the gap.", "At a charge of 0, it has 6 Te at 3.18 to 3.24 Å and 2 Bi at 3.30 Å.", "The defect's own relaxation in DD-RSH-CAM gained 0.02 eV at +2 and 0.01 eV at 0."]}, "run_times": ["HSE06 single point, with a search for lower states, in our DFT code (50 atoms): 821 s on 8 vCPUs (Intel Xeon).", "HSE06 relaxation, with a search for lower states, in our DFT code, 3 runs (50 to 51 atoms): 300 to 1,061 s each on 8 vCPUs (AMD EPYC, Intel Xeon).", "HSE06 band edges of the host in our DFT code, 2 runs (10 atoms): 20 to 21 s each on 16 vCPUs (Intel Xeon).", "HSE06 relaxation of the host's own cell in our DFT code (10 atoms): 47 s on 8 vCPUs (AMD EPYC).", "DD-RSH-CAM single point, with a search for lower states, in our DFT code (50 atoms): 683 s on 8 vCPUs (Intel Xeon).", "DD-RSH-CAM relaxation, with a search for lower states, in our DFT code, 3 runs (50 to 51 atoms): 619 to 1,329 s each on 8 vCPUs (Intel Xeon).", "DD-RSH-CAM band edges of the host in our DFT code, 2 runs (10 atoms): 20 to 38 s each on 16 vCPUs (AMD EPYC, Intel Xeon).", "DD-RSH-CAM relaxation of the host's own cell in our DFT code (10 atoms): 58 s on 8 vCPUs (AMD EPYC).", "HSE06 single point of a reference in our DFT code (1 atoms): 5 s on 8 vCPUs (AMD EPYC).", "r²SCAN+rVV10 single point, with a search for lower states, in our DFT code, 2 runs (50 to 51 atoms): 42 to 138 s each on 8 vCPUs (AMD EPYC, Intel Xeon).", "r²SCAN+rVV10 single point of a reference in our DFT code (1 atoms): 7 s on 8 vCPUs (Intel Xeon)."]}